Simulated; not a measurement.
{"formula": "Ca3GeTe4", "space_group": "Pmn2_1", "property": "band gap under pressure", "method": {"name": "r²SCAN+rVV10, from cells of slightly less and more volume with the shape and atoms relaxed, at 0 K", "program": "dft", "known_error": "In our tests of r²SCAN on nine mostly stiff crystals without moments, the gap's dE/d ln V was on average 1.0 eV from the measured one and its dE/dP 7 meV per GPa, though a soft crystal's error per GPa can be many times that."}, "notes": ["The slopes leave out spin–orbit coupling, which can change them.", "The remaining notes are on the crystal's structure and ground state.", "The gap in r²SCAN+rVV10 is typically 20 to 30% too narrow, by our tests.", "With spin–orbit coupling a gap in r²SCAN+rVV10 is usually too narrow, so it needn't be nearer the real one than the gap without."], "structure": {"cell": {"a": 12.582, "b": 6.309, "c": 6.31}, "sites": [["Ca", "2a", 0, 0.2454, 0], ["Ca", "4b", 0.25, 0.2491, 0.4967], ["Ge", "2a", 0, 0.7849, 0.5355], ["Te", "2a", 0, 0.2264, 0.5021], ["Te", "2a", 0, 0.7479, 0.977], ["Te", "4b", 0.2441, 0.7497, 0.4975]], "relaxed_in": "r²SCAN+rVV10", "starting_structure": "a calculated one from the Alexandria database"}, "values": {"gap_slope_with_pressure_meV_per_GPa": -59.8, "gap_slope_with_log_volume_eV": 2.3, "least_direct_gap_slope_with_log_volume_eV": 2.3, "hydrostatic_bulk_modulus_GPa": 38.5}, "ground_state": {"method": "r²SCAN+rVV10", "program": "dft", "energy_above_hull_meV_per_atom": 38, "band_gap_eV": 1.75, "band_gap_with_spin_orbit_eV": 1.55, "magnetic_order": "none"}, "notes_on_the_results": {"notes": ["With 2% less and more volume (steps of 0.02 in ln V), and the shape and atoms relaxed, the pressure changes by +0.80 and −0.74 GPa, which is a bulk modulus of 38.5 GPa. Each 1% of volume changes a by 0.31%, b by 0.35% and c by 0.35%.", "The r²SCAN+rVV10 gap changes by −47 meV when squeezed and by +45 meV when stretched, so dE/d ln V is 2.30 eV and dE/dP is −59.8 meV per GPa.", "The gap stays direct, so the least direct gap has nearly the same slope."]}, "run_times": {"this_property": ["r²SCAN+rVV10 relaxation in a fixed cell, 6 runs (16 atoms, 72 k-points): from 21 s (3 steps) to 40 s (4 steps) on 16 vCPUs (AMD EPYC), summing to 3.0 min.", "r²SCAN+rVV10 single point with band energies, 3 runs (16 atoms, 18 k-points, bands at 28 k-points): 14 to 17 s each on 16 vCPUs (AMD EPYC), summing to 48 s.", "Together these used 61 vCPU-minutes."]}}